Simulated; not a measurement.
{"formula": "RbRaVS4", "space_group": "P2_1/m", "property": "relaxed structure and formation energy", "method": {"name": "r²SCAN+rVV10", "program": "dft", "known_error": "On compounds with a large volume per atom in our tests, it missed measured formation enthalpies by 0.06 eV per atom and volumes by 1.7% on average."}, "notes": ["DFT took every step of the relaxation. No distortion of lower symmetry was looked for, except any that an order of spins or orbitals brings, so the crystal may be unstable against one.", "The values with spin–orbit coupling rest on a further run, with no atom moved. All the others leave it out.", "The hull is built from a list of measured and predicted phases of these elements, in the same method. Most of those were relaxed by a learned potential and then loosely by DFT, which in a few left the potential's cell as it was.", "In our tests the cohesive energies of 22 transition metals missed by 0.4 eV per atom on average, and a compound carries its elements' errors in proportion.", "A label such as S1 counts that element's sites, in the structure's order.", "The formation energy is relative to bcc Rb, bcc Ra, bcc V and orthorhombic S₈.", "Our list of phases has no other structure of this formula, so none was compared.", "Nearly all the compounds of Ra from which the hull is built are copies of like elements' compounds, so a missing competing phase is likelier than usual.", "Radium has no stable isotope, so this crystal is radioactive.", "The gap in r²SCAN+rVV10 is typically 20 to 30% too narrow, by our tests."], "structure": {"cell": {"a": 6.777, "b": 6.811, "c": 9.354, "beta": 108.96}, "sites": [["Rb", "2e", 0.1686, 0.25, 0.4115], ["Ra", "2e", 0.2804, 0.25, 0.9687], ["V", "2e", 0.6739, 0.25, 0.7796], ["S", "2e", 0.829, 0.25, 0.0247], ["S", "2e", 0.8935, 0.25, 0.66], ["S", "4f", 0.5239, 0.0009, 0.2757]], "relaxed_in": "r²SCAN+rVV10", "before_relaxation": {"source": "a guess, made by putting other elements into another crystal's structure, with its cell estimated from like compounds, by learned potentials and a fit to DFT's volumes", "space_group": "P2_1/m", "cell": {"a": 7.122, "b": 6.865, "c": 9.458, "beta": 106.51}, "sites": [["Rb", "2e", 0.2164, 0.25, 0.4346], ["Ra", "2e", 0.2662, 0.25, 0.9559], ["V", "2e", 0.6972, 0.25, 0.8022], ["S", "2e", 0.8541, 0.25, 0.036], ["S", "2e", 0.8985, 0.25, 0.6684], ["S", "4f", 0.4941, 0.0001, 0.2432]]}}, "values": {"formation_energy_eV_per_atom": -1.596, "energy_above_hull_meV_per_atom": 0, "cohesive_energy_eV_per_atom": 4.42, "band_gap_eV": 1.82, "gap_is_direct": false, "least_direct_gap_eV": 1.9, "density_g_per_cm3": 3.99, "volume_Å3_per_atom": 29.17, "magnetic_order": "none", "formation_energy_with_spin_orbit_eV_per_atom": -1.595, "band_gap_with_spin_orbit_eV": 1.82, "least_direct_gap_with_spin_orbit_eV": 1.9, "dimensions_of_bonding": 3, "is_polar": false, "nearest_neighbours_Å": {"V–S": 2.13, "Ra–S": 3.21, "Rb–S": 3.42}, "neighbours": {"Rb": "8 S at 3.42 to 3.60 Å", "Ra": "9 S at 3.21 to 3.58 Å", "V": "4 S (3 at 2.13 and 1 at 2.19 Å) [VS₄ tetrahedron]", "S1": "1 V at 2.19 Å, 4 Ra (1 at 3.27, 2 at 3.49 and 1 at 3.58 Å) and 1 Rb at 3.60 Å", "S2": "1 V at 2.13 Å, 1 Ra at 3.21 Å and 3 Rb (1 at 3.42 and 2 at 3.47 Å)", "S3": "1 V at 2.13 Å, 2 Ra at 3.28 and 3.45 Å and 2 Rb at 3.44 and 3.50 Å"}, "shortest_distances_of_other_pairs_Å": {"Ra–V": 3.65, "Rb–V": 3.99}, "lowest_mixture_of_other_formulas": [{"formula": "Ra3V2S8", "space_group": "R-3m", "share_of_atoms": 0.619, "formation_energy_eV_per_atom": -1.692, "structure_is_by_analogy": true}, {"formula": "Rb3VS4", "space_group": "Pnma", "share_of_atoms": 0.381, "formation_energy_eV_per_atom": -1.405, "structure_is_from": "the Materials Project"}], "energy_above_that_mixture_meV_per_atom": -13}, "notes_on_the_results": {"notes": ["Through its 9 S, Ra shares faces with 2 Ra and 1 V, edges with 2 Ra and 3 V, and corners with 4 Ra. Through its 4 S, V shares a face with 1 Ra, and edges with 3 Ra. That count leaves out Rb.", "No moments survive from a start with parallel spins.", "The band gap is indirect, from the zone-boundary point k = (0.5, 0, 0) to Γ. The least direct gap lies at a point near k = (0.28, 0, −0.07). Here k is in the reciprocal axes of the conventional cell."]}, "run_times": {"relaxation_and_ground_state": ["r²SCAN+rVV10 single point, 2 runs (14 atoms): 37 s (18 k-points) and 2.0 min (24 k-points, spin-polarised) on 4 vCPUs (Intel Xeon).", "r²SCAN+rVV10 single point (14 atoms, 96 k-points): 8 s on 16 vCPUs (AMD EPYC).", "r²SCAN+rVV10 relaxation, 2 runs (14 atoms, 24 k-points): 23 s (2 steps) and 46 s (10 steps) on 16 vCPUs.", "r²SCAN+rVV10 single point with band energies, 3 runs (14 atoms, 24 k-points): from 8 s (bands at 45 k-points) to 11 s (bands at 85 k-points) on 16 vCPUs (AMD EPYC), summing to 27 s.", "r²SCAN+rVV10+SOC single point with band energies (14 atoms, 18 k-points, bands at 15 k-points): 32 s on 16 vCPUs (AMD EPYC).", "Together these used 47 vCPU-minutes."]}}